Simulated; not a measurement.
{"formula": "CuBS2", "space_group": "I-42d", "property": "point defect", "of": {"defect": "P on S's site"}, "method": {"name": "HSE06 supercell at one k-point, with the atoms held where r²SCAN left them after a search in PBEsol, and corrected for its size", "program": "VASP 6.6.1, with our DFT code for the band gap and the permittivities, and pydefect 0.10.1 for the correction", "known_error": "Only two deep acceptors' levels were checked, which were 0.06 and 0.13 eV deeper than measured."}, "notes": ["Charges from +1 to −1 were calculated, in a supercell of 64 atoms whose images lie 10.0 Å apart. There, at one mean-value k-point, away from Γ, VASP relaxed six defect structures with PBEsol, and then, with r²SCAN, the best at each charge that the defect held. A relaxation stops, often at its first step in the second functional, once it is predicted to gain under 4 meV more in the first or 8 meV in the second, and that gain is counted. One that runs out of steps may have up to 50 meV left. The size correction (after Kumagai and Oba) uses a static permittivity of 9.0 to 9.2 by axis.", "Only the nearest neighbours are listed, so longer bonds may be left out.", "The remaining notes are on the crystal's structure and ground state.", "r²SCAN puts Cu's and Ag's filled d levels too high, so such a compound's gap is typically 0.6 to 1.1 eV too narrow, and can close."], "caution": "Some of these results are doubtful; see the notes after them.", "values": {"host_band_gap_eV": 2.77, "stable_charges": [0, -1], "transition_levels": [{"charges": "0/-1", "above_valence_band_eV": 0.94, "below_conduction_band_eV": 1.83}]}, "structure": {"cell": {"a": 4.988, "c": 9.042}, "sites": [["Cu", "4a", 0, 0, 0], ["B", "4b", 0, 0, 0.5], ["S", "8d", 0.303, 0.25, 0.125]], "relaxed_in": "r²SCAN", "starting_structure": "a calculated one from the Materials Project"}, "ground_state": {"method": "r²SCAN", "program": "our DFT code", "energy_above_hull_meV_per_atom": 0, "magnetic_order": "none"}, "notes_on_the_results": {"notes": ["VASP then ran HSE06 on three of the defect's structures and on the perfect cell, with the atoms held. Those are the states that were stable in r²SCAN or might become so, and the hybrid hasn't tested any other charge. The valence-band top is the perfect cell's highest level, moved by r²SCAN's step from its k-point to the true top, and the gap of 2.8 eV is HSE06's by our DFT code.", "As the Fermi level rises through the gap, the defect's charge goes from 0 to −1. (0/−1) lies 0.94 eV above the valence-band top and 1.83 eV below the conduction-band bottom. No positive state was found to be stable in the gap.", "Counting from the valence-band top, the study from r²SCAN's energies, in the same gap, has (0/−1) at 1.16 eV.", "At a charge of −1, it has 2 B at 1.93 Å and 2 Cu at 2.22 Å, where S had 2 B at 1.95 Å and 2 Cu at 2.26 Å. At a charge of 0, with one unpaired electron and 68% of the atoms' spin on one P and two Cu, it has 2 B at 1.95 Å and 2 Cu at 2.20 Å, where S had 2 B at 1.95 Å and 2 Cu at 2.26 Å.", "HSE06 often makes so wide a gap too narrow, by a few tenths of an eV or, in the widest, by over 2 eV, so levels may lie further from one edge or both than is given, and one just inside the true gap may be missed."]}, "run_times": {"this_property": ["Our DFT code, r²SCAN single point (8 atoms, 75 k-points): 4 s on 4 vCPUs (AMD EPYC).", "Our DFT code, HSE06 single point with band energies (8 atoms, 75 k-points, bands at 2 k-points): 20 s on 16 vCPUs (AMD EPYC).", "Our DFT code, r²SCAN single point with band energies (8 atoms, 6×6×6 k-mesh, bands at 4 k-points): 6 s on 4 vCPUs (AMD EPYC).", "Our DFT code, r²SCAN DFPT Γ-point phonons, permittivity and Born charges with their ground state (8 atoms, 128 k-points, 128-point k-mesh for the density and further k-points of its own for the field's response): 12 s on 16 vCPUs (AMD EPYC).", "pydefect, finite-size charge corrections, 12 runs: 2 to 3 s each on 4 vCPUs (AMD EPYC), summing to 31 s.", "Its runs, timed or not, include those on the perfect crystal, and the semilocal search for the defect's structures."]}}